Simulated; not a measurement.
{"formula": "K2AgAs3Se6", "space_group": "P2_1/c", "property": "point defect", "of": {"defect": "K vacancy", "site": ["K", "4e", 0.0846, 0.1175, 0.2399]}, "method": {"name": "HSE06 supercell at one k-point, with the atoms held where r²SCAN+rVV10 left them after a search in PBEsol, and corrected for its size", "program": "VASP 6.6.1, with our DFT code for the band gap and the permittivities, and pydefect 0.10.1 for the correction"}, "notes": ["The remaining notes are on the crystal's structure and ground state.", "r²SCAN+rVV10 puts Cu's and Ag's filled d levels too high, so such a compound's gap is typically 0.6 to 1.1 eV too narrow, and can close."], "caution": "Some of these results are doubtful; see the notes after them.", "values": {"stable_charges": null, "transition_levels": null}, "structure": {"cell": {"a": 12.598, "b": 7.504, "c": 17.93, "beta": 127.96}, "sites": [["K", "4e", 0.0846, 0.1175, 0.2399], ["K", "4e", 0.2813, 0.6331, 0.6133], ["Ag", "4e", 0.0266, 0.0097, 0.4269], ["As", "4e", 0.2816, 0.0919, 0.6575], ["As", "4e", 0.3341, 0.558, 0.3699], ["As", "4e", 0.3863, 0.169, 0.5066], ["Se", "4e", 0.0889, 0.2234, 0.056], ["Se", "4e", 0.1527, 0.6924, 0.229], ["Se", "4e", 0.2158, 0.0943, 0.9196], ["Se", "4e", 0.2522, 0.5844, 0.959], ["Se", "4e", 0.3839, 0.2098, 0.8142], ["Se", "4e", 0.4582, 0.2426, 0.6644]], "relaxed_in": "r²SCAN+rVV10", "starting_structure": "a measured one from the Crystallography Open Database"}, "ground_state": {"method": "r²SCAN+rVV10", "program": "our DFT code", "energy_above_hull_meV_per_atom": 0, "magnetic_order": "none"}, "notes_on_the_results": {"notes": ["Charges from +1 to −1 were calculated, in a supercell of 96 atoms whose images lie 14.7 Å apart. There, at one mean-value k-point, away from Γ, VASP relaxed six defect structures with PBEsol, and then, with r²SCAN+rVV10, the best at each charge that the defect held. A relaxation stops, often at its first step in the second functional, once it is predicted to gain under 4 meV more in the first or 8 meV in the second, and that gain is counted. One that runs out of steps may have up to 50 meV left. The size correction (after Kumagai and Oba) uses a static permittivity of 8.9 to 11.8 by axis. Of two sites it is on the one that is lowest at a charge of −1, by 0.01 eV in PBEsol. Its other charges were started only there, and on another site its levels may differ.", "VASP then ran HSE06 on three of the defect's structures and on the perfect cell, with the atoms held. Those are the states that were stable in r²SCAN or might become so, and the hybrid hasn't tested any other charge. The valence-band top is the perfect cell's highest level, moved by r²SCAN's step from its k-point to the true top, and the gap of 2.1 eV is HSE06's by our DFT code.", "Its levels in HSE06 aren't settled, since not every run finished soundly.", "Counting from the valence-band top, the study from r²SCAN+rVV10's energies, in the same gap, has (0/−1) at 0.18 eV.", "These further numbers aren't settled. HSE06 has only a state at a charge of −1, and so no level."], "on_the_method": {"known_error": "This sort of defect wasn't checked systematically, but donors' levels deeper than 0.1 eV were 0.3 eV from measured ones on average, and anion vacancies' 0.5 eV."}}, "run_times": {"this_property": ["Our DFT code, r²SCAN single point, 2 runs (48 atoms): 25 s (12 k-points) and 40 s (32 k-points) on 16 vCPUs (Intel Xeon).", "Our DFT code, r²SCAN single point with band energies, 4 runs (48 atoms): from 31 s (18 k-points, bands at 4 k-points) to 2.2 min (12 k-points, bands at 55 k-points) on 16 vCPUs, summing to 5.6 min.", "Our DFT code, HSE06 single point with band energies (48 atoms, 4 k-points, bands at 3 k-points): 1.8 h on 32 vCPUs (Intel Xeon).", "Our DFT code, r²SCAN DFPT Γ-point phonons, permittivity and Born charges with their ground state (48 atoms, 12 k-points, further k-points of its own for the field's response): 22 min on 16 vCPUs (Intel Xeon).", "pydefect, finite-size charge corrections, 16 runs: 2 to 4 s each on 4 vCPUs (AMD EPYC), summing to 46 s.", "Its runs, timed or not, include those on the perfect crystal, and the semilocal search for the defect's structures."]}}